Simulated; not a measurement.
{"step": "Ru(C6H6)(chd)* → Ru(cyclo[CCHCHCHCHCH])(chd)* + H*", "covered_by": "Al*, 24 in the cell, or 14.9 a nm²", "abbreviations": {"chd": "1,3-cyclohexadiene, C6H8", "C6H6": "benzene, C6H6"}, "face": "RuAl(100)", "about": "Part of a network of reactions for the thermal atomic layer deposition of RuAl on itself. The slab was cut from the crystal at rev-vdW-DF2's lattice (a = 2.993 Å), and is 8.8 Å thick, with its lowest 57% of atoms held and Al outermost. In rev-vdW-DF2 it had the lowest surface energy of 8 endings of 5 low-index faces that aren't polar, each in its smallest cell, at chemical potentials midway between those of the film's equilibria with its two neighbouring solids. In rev-vdW-DF2's tests of this slab with Cl, CO and an adatom, a finer k-mesh than the energies' moved an energy of adsorption by up to 0.02 eV (0.9%), a wider cell (where the site was the same) by 0.02 eV (0.9%), and more held layers by 0.02 eV (1.2%), where the percentages are of those energies' mean size.", "method": "Plane-wave PAW DFT in our DFT code. rev-vdW-DF2 made the structures and vibrations, from starts that learned potentials proposed, and r²SCAN+rVV10, optB88-vdW and RPBE are single points on those structures. optB88-vdW is close kin to rev-vdW-DF2, so their agreement shows little. RPBE has no dispersion, so it binds large fragments too weakly, to the slab and to each other. A star marks what is adsorbed. Energies are electronic, with no zero-point energy unless they say so. PET-MAD ran with D3 dispersion. The slab is Al72Ru54, with its lowest 72 atoms held, in a cell of 1.61 nm² by 32.5 Å, with a dipole correction. Its k-mesh is 2×2 shifted for structures and 3×3 for energies, which are extrapolated from a Gaussian smearing of 0.2 eV. Each energy had a search for lower electronic states. rev-vdW-DF2's also tested for a magnet, and the other methods have spin only where it found one. In a bond or a structure the slab's atoms are marked (s) and the layer's (l), and z is from the slab's highest atom under the layer alone. Atoms count as bonded within 1.22 times the sum of their covalent radii plus 0.1 Å, and hollows of different stacking aren't told apart. Wavenumbers are with the slab held still, so by the reduced mass the stretch of a bond to one of its atoms is too low, by up to about half where that atom is much the lighter. The layer is held still too, so the stretch of a heavy atom's bond to one of its light atoms can be several times too low. The layer serves as the surface. Its atoms stay near their places in the lowest arrangement found in which all touch the slab, and none of the slab's moves by over about 1.8 Å. Each energy is taken against that layer alone. Whatever the equation names is added to the whole layer. Whether such a layer would form, or last at a process's temperature, isn't tested here. Each reactant and product is at its lowest found, in a cell of its own with the whole layer. But Ru(C6H6)(chd)* was sought by landing the free molecule, so a lower form may lie behind a barrier. A path may pass through such a form, and the values still count from the given one.", "the_layer_alone_in_rev-vdW-DF2": {"copies_by_their_bonds": {"Al to 4 Al and 1 Ru": 12, "Al to 4 Al": 6, "no bond to the slab": 6}, "contacts_of_bonding_length_between_copies": {"Al–Al": 60}}, "search": "The learned potential PET-MAD began 18 scans and 40 guesses with the bonds half made, and refined the lowest. DFT tried 3 of its lowest paths, and a lower one may exist. Moves between sites are taken to be faster than the step.", "known_errors": ["Against 15 barriers of small molecules on Ru, Rh, Ir and NiAl, derived from measurements (three are those of functionals that match molecular beams, one of them RPBE), the mean absolute error was 0.41 eV (46% of the mean size) in rev-vdW-DF2, 0.50 (55%) in r²SCAN+rVV10, 0.35 (39%) in optB88-vdW and 0.16 (18%) in RPBE. On average rev-vdW-DF2 put the 7 from the gas 0.56 eV (77%) too low, the 5 splittings on the surface 0.29 eV (31%) too low and the 3 recombinations 0.28 eV (22%) too high. In rev-vdW-DF2, 29 differences between them of over 0.2 eV (0.87 on average) were 58% off, and 86% had the right sign. So rev-vdW-DF2 missed our pass mark (0.2 eV and 25%, with differences under 50% off and 85% right in sign). RPBE met it. Trends between faces are barely tested. No measured case had a halogen, a precursor or a large ligand, or was on Mo or a silicide.", "In all 26 whole reactions that were checked against tabulated enthalpies (of metal halides, carbonyls and RuO₄), all four methods put the way from the gaseous precursor to the film too far uphill, by a mean 1.6 to 1.9 eV a molecule (47% to 57% of the mean size). Their spread doesn't show this error, and how it's shared among the steps is unknown.", "That check is of clean faces. Among spectators only two values were checked, water's binding among O on Ru and CO's barrier to burning among O on Rh (with 0.44 of a layer, against the measured 0.5), and the mean absolute error was 0.18 eV (20% of the mean size) in rev-vdW-DF2, 0.33 (37%) in r²SCAN+rVV10, 0.18 (21%) in optB88-vdW and 0.27 (30%) in RPBE. These are too few for a pass.", "A lower arrangement may exist. A fragment that is no step's reactant has seldom had such a start.", "Of 161 random states and tops on covered faces, a search twice as long from another seed found one lower by over 0.1 eV for 29 (18%), by 1.12 eV at most, and only a higher one for 25. It found one for 1 of the 2 that had none.", "In 14 random cases with no spin in the narrower cells, VASP's r²SCAN+rVV10 gave the saddles' heights over their two ends within 0.008 eV of this program's on average (1.0% of their mean size), and 0.04 eV at worst."], "outcome": "The top is a saddle that was converged on DFT's forces, with a negative curvature along its mode. DFT relaxations from its two sides gave the structures before and after it. Those could stop at 0.05 eV/Å, so either may be a shelf and no true minimum.", "top_above_the_reactants_eV": {"covered": {"rev-vdW-DF2": 1.05, "r²SCAN+rVV10": 1.05, "optB88-vdW": 1.05, "RPBE": 1.23, "range": "0.18 eV, 16% of their mean size (0.00 eV without RPBE)"}, "clean": {"rev-vdW-DF2": 0.66, "r²SCAN+rVV10": 0.87, "optB88-vdW": 0.67, "RPBE": 1.18}}, "top_above_the_free_molecule_eV": {"covered": {"rev-vdW-DF2": 0.22, "r²SCAN+rVV10": 0.24, "optB88-vdW": 0.08, "RPBE": 1.56, "range": "1.48 eV, 282% of their mean size (0.16 eV without RPBE)", "signs": "agree"}, "clean": {"rev-vdW-DF2": 0.03, "r²SCAN+rVV10": 0.19, "optB88-vdW": -0.08, "RPBE": 1.39}}, "rise_of_the_top_from_the_clean_face_eV": {"rev-vdW-DF2": 0.2, "r²SCAN+rVV10": 0.04, "optB88-vdW": 0.16, "RPBE": 0.17, "range": "0.16 eV, 112% of their mean size (0.16 eV without RPBE)", "signs": "agree"}, "rates": {"about": "By transition-state theory, at kT/h over the highest in free energy of the top and the two sides, with no tunnelling, diffusion or count of equivalent paths. Where two fragments meet, a constant is per site, and is to be multiplied by both coverages. The adsorbate's atoms vibrate harmonically on a rigid slab, with imaginary modes and those under 50 cm⁻¹ raised to that, which understates the entropy of what is loosely bound. They leave out the layer's own vibrations and the entropy of its arrangements. The products apart have no energy here, so no rise to them is counted.", "°C": [200, 300, 400], "forward": {"rev-vdW-DF2_zero_point_change_to_the_top_eV": -0.18, "rev-vdW-DF2_prefactor_over_the_top_at_300_°C_per_s": "5.9e+11", "log10_rate_constant_per_s": {"rev-vdW-DF2": [2.4, 4.1, 5.3], "r²SCAN+rVV10": [2.4, 4.1, 5.3], "optB88-vdW": [2.4, 4.1, 5.3], "RPBE": [0.4, 2.5, 3.9], "range": [2.0, 1.6, 1.4], "range_without_RPBE": [0.0, 0.0, 0.0]}}, "from_the_gas": {"about": "Of an ideal gas that is trapped at every collision, and then either leaves or takes this step, on 15 sites a nm².", "collisions_per_site_and_s_at_10_Pa": [5000.0, 4600.0, 4200.0], "log10_chance_per_collision": {"rev-vdW-DF2": [-6.5, -6.2, -5.9], "r²SCAN+rVV10": [-6.6, -6.3, -6.0], "optB88-vdW": [-5.0, -5.0, -4.9], "RPBE": [-20.8, -18.0, -16.0], "range": [15.8, 13.0, 11.1], "range_without_RPBE": [1.6, 1.3, 1.1]}}}, "in_rev-vdW-DF2": {"apart": {"Ru(C6H6)(chd)*": "no bond to the slab"}, "along_the_path": {"before": {"eV_against_the_top_on_the_structures_mesh": -0.95, "parting_C24–H25_Å": 1.11, "bonded": "Ru to 1 Al; C to 1 Al"}, "top": {"eV_against_the_top_on_the_structures_mesh": 0.0, "parting_C24–H25_Å": 1.52, "bonded": "Ru to 1 Al; C to 1 Al; H to 1 Al"}, "after": {"eV_against_the_top_on_the_structures_mesh": -0.97, "parting_C24–H25_Å": 3.18, "bonded": "Ru to 1 Al; C to 1 Al; H to 1 Al"}}, "at_the_top": {"bonds_to_the_slab_Å": {"Ru1–Al(l)": [2.81], "C24–Al(l)": [1.98], "H25–Al(l)": [1.84]}, "own_bonds_Å": {"Ru1–C2": 2.12, "Ru1–C4": 2.12, "C2–C4": 1.44, "Ru1–C6": 2.23, "C4–C6": 1.43, "C6–C8": 1.51, "C8–C11": 1.53, "Ru1–C14": 2.25, "C2–C14": 1.43, "C11–C14": 1.52, "Ru1–C16": 2.24, "Ru1–C18": 2.22, "C16–C18": 1.42, "Ru1–C20": 2.23, "C18–C20": 1.42, "Ru1–C22": 2.28, "C20–C22": 1.41, "C22–C24": 1.46, "Ru1–C26": 2.33, "C16–C26": 1.41, "C24–C26": 1.46}, "bader_charge_e": -1.11, "bader_charges_e": {"Ru1": 0.41, "C2": -0.11, "C4": -0.11, "C6": -0.1, "C8": 0.04, "C11": 0.04, "C14": -0.11, "C16": -0.08, "C18": -0.08, "C20": -0.07, "C22": -0.1, "C24": -0.57, "C26": -0.1}, "work_function_eV": {"the_layer_alone": 4.27, "with_it": 3.23}, "wavenumbers_cm-1": "1060i 22 39 50 53 85 134 135 175 198 205 237 266 300 329 343 345 410 457 482 522 557 591 602 623 643 771 772 789 810 833 851 859 872 885 899 912 920 932 956 980 986 992 1005 1006 1011 1027 1047 1089 1115 1121 1143 1153 1212 1233 1244 1292 1308 1315 1377 1390 1401 1404 1408 1434 1436 1456 1476 2853 2894 2906 2921 3027 3033 3037 3049 3060 3074 3076 3084 3095", "structure_Å": "Ru1 0.00 0.00 6.25; C2 -1.86 0.43 7.18; H3 -2.00 1.43 7.60; C4 -1.17 -0.60 7.92; H5 -0.76 -0.40 8.91; C6 -0.91 -1.80 7.18; H7 -0.23 -2.52 7.64; C8 -2.05 -2.40 6.39; H9 -2.68 -3.02 7.05; H10 -1.64 -3.10 5.63; C11 -2.88 -1.31 5.71; H12 -3.89 -1.24 6.16; H13 -3.05 -1.54 4.64; C14 -2.22 0.05 5.85; H15 -2.58 0.84 5.19; C16 2.07 0.00 7.09; H17 2.43 -0.76 7.79; C18 1.37 1.14 7.57; H19 1.21 1.27 8.64; C20 0.78 2.05 6.65; H21 0.15 2.85 7.02; C22 0.94 1.83 5.26; H23 0.44 2.52 4.57; C24 1.96 0.92 4.76; H25 3.19 1.78 4.49; C26 2.26 -0.15 5.70; H27 2.79 -1.04 5.34; Al(l) -0.21 -1.28 3.76; Al(l) 1.93 0.51 2.83; Al(l) 4.12 2.71 3.19"}}, "notes": ["Ru(C6H6)(chd)* is taken as it lands from the gas, with no full bond from its Ru to the slab. A form with one may be much lower, and may be the one in which it lands on another face.", "The two faces' tops are bound in unlike ways, so their difference includes a change of path.", "In RPBE the reactant lies above the free molecule at this structure, so barriers and rates from that state mean little there."], "doubts": ["Some of these results are doubtful; see the notes after them."], "notes_on_the_results": {"doubts": ["The layer itself may not last. In rev-vdW-DF2 a structure of it in which a copy rose out of contact with the slab lay 0.27 eV lower, and was set aside."]}, "run_times": ["a search for a fragment's layers with the learned potential PET-MAD (162 atoms): 1,801 s on 16 vCPUs (AMD EPYC).", "anneals by molecular dynamics, and relaxations with a learned potential, and not DFT (150 atoms): 136 s on one shared H100.", "relaxations with a learned potential, and not DFT (150 atoms): 1 s on one shared H100.", "rev-vdW-DF2 relaxation of a slab in our DFT code, 5 runs (150 atoms): 68 to 233 s each on 16 vCPUs (AMD EPYC, Intel Xeon).", "rev-vdW-DF2 single point on a slab in our DFT code, with a search for lower electronic states, 3 runs (150 atoms): 96 to 552 s each on 16 vCPUs (AMD EPYC, Intel Xeon).", "a search for a fragment's poses with the learned potential PET-MAD (177 atoms): 2,142 s on 16 vCPUs (Intel Xeon).", "a search for a step's saddles with the learned potential PET-MAD (177 atoms): 4,926 s on 16 vCPUs (Intel Xeon).", "rev-vdW-DF2 search for a saddle and its ends in our DFT code, with the learned potential PET-MAD choosing the steps (177 atoms): 27,281 s on 16 vCPUs (Intel Xeon).", "r²SCAN+rVV10 single point on a slab in our DFT code, with a search for lower electronic states, 2 runs (150 to 177 atoms): 295 to 899 s each on 16 vCPUs (AMD EPYC, Intel Xeon).", "optB88-vdW single point on a slab in our DFT code, with a search for lower electronic states, 2 runs (150 to 177 atoms): 270 to 342 s each on 16 vCPUs (Intel Xeon).", "RPBE single point on a slab in our DFT code, with a search for lower electronic states, 2 runs (150 to 177 atoms): 106 to 125 s each on 16 vCPUs (AMD EPYC, Intel Xeon).", "a run of our DFT code that needed more memory (177 atoms): 502 s on 16 vCPUs (Intel Xeon).", "rev-vdW-DF2 single point on a slab in our DFT code, with a search for lower electronic states (177 atoms): 200 s on 32 vCPUs (AMD EPYC).", "rev-vdW-DF2 force constants of an adsorbate by finite differences in our DFT code, 5 runs (177 atoms): 997 to 2,206 s each on 16 vCPUs (AMD EPYC, Intel Xeon)."]}